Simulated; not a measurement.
{"formula": "ScAl3C3", "space_group": "P6_3/mmc", "property": "elastic stiffness", "method": {"name": "r²SCAN, from the stresses under strains of about 1% with the atoms relaxed, at 0 K", "program": "dft", "known_error": "In our tests of r²SCAN on semiconductors and insulators without moments, the bulk modulus was typically 6% from the measured one (167 crystals), and the shear modulus 4%, mostly too high (57)."}, "notes": ["The constants are the independent ones, in Voigt's notation, with x along a and y in the plane of a and b.", "The first three moduli are a polycrystal's, as Hill's means of Reuss's and Voigt's bounds, and they give the sound speeds and the Debye temperature. The hydrostatic bulk modulus is a single crystal's, in the limit of zero pressure. The minimum conductivity is Cahill's estimate of what vibrations alone would carry in the same solid fully disordered, at high temperature, and isn't the crystal's.", "An elastically stable crystal can still have unstable vibrations.", "The remaining notes are on the crystal's structure and ground state.", "In an intermetallic compound, boride, carbide or silicide of a transition metal, the gap in r²SCAN can be too wide as well as too narrow."], "values": {"bulk_modulus_GPa": 177, "shear_modulus_GPa": 151, "young_modulus_GPa": 352, "poisson_ratio": 0.17, "elastically_stable": true, "elastic_constants_GPa": {"C11": 394, "C12": 105, "C13": 69.0, "C33": 331, "C44": 159}, "density_g_per_cm3": 3.32, "hydrostatic_bulk_modulus_GPa": 176, "bulk_modulus_bounds_GPa": [176, 179], "shear_modulus_bounds_GPa": [150, 151], "universal_anisotropy_index": 0.04, "bulk_over_shear_modulus": 1.18, "young_moduli_along_x_y_z_GPa": [358, 358, 312], "linear_compressibilities_along_x_y_z_per_TPa": [1.68, 1.68, 2.32], "longitudinal_sound_speed_km_per_s": 10.7, "transverse_sound_speed_km_per_s": 6.74, "mean_sound_speed_km_per_s": 7.41, "debye_temperature_K": 975, "minimum_lattice_thermal_conductivity_W_per_m_K": 2.6}, "structure": {"cell": {"a": 3.346, "c": 16.722}, "sites": [["Sc", "2a", 0, 0, 0], ["Al", "2c", "1/3", "2/3", 0.25], ["Al", "4f", "1/3", "2/3", 0.6295], ["C", "2d", "1/3", "2/3", 0.75], ["C", "4f", "1/3", "2/3", 0.0869]], "relaxed_in": "r²SCAN", "starting_structure": "a calculated one from the Materials Project"}, "ground_state": {"method": "r²SCAN", "program": "dft", "energy_above_hull_meV_per_atom": 0, "magnetic_order": "none"}, "notes_on_the_results": {"notes": ["The remaining notes are on the crystal's structure and ground state.", "The crystal's relaxation began in space group P6_3mc with 14 atoms in the primitive cell, and ended within 0.03 Å of the higher symmetry of space group P6_3/mmc."]}, "run_times": {"this_property": ["r²SCAN relaxation in a fixed cell for the elastic constants, 4 runs (14 atoms, 1,600 k-points): from 17 s (3 steps) to 97 s (5 steps) on 16 vCPUs (AMD EPYC), summing to 3.9 min."]}}